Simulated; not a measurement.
{"material": "amorphous SiO₂/largely crystalline HfO₂ with an oxide layer of 50% Li and 50% Mg", "family": "dipole layers between amorphous silica and largely crystalline hafnia", "design": {"dopant": "Li", "codopant": "Mg", "share": 50}, "added_cations_1e14_per_cm2": {"Li": 3.63, "Mg": 3.63}, "method": "Learned potentials made this structure. NEP89 quenched the two films, and PET-MAD relaxed them, and then, with every mass set to 25 u, melted the middle of the stack at 5000 K, held it at 3200 K for 4.5 ps, cooled it to 1400 K in 9 ps and then to 100 K, and relaxed it. r²SCAN at 500 eV (PAW, Γ point, dipole correction) then relaxed it for up to 12 steps, towards 0.12 eV/Å. Atoms tagged 0 stayed where the potentials put them, and those tagged 2 moved as one body. The undoped stacks' and crystalline oxides' values were calculated beforehand in the DFT code, with the same PAW files. A threshold shift is the vacuum step of a blank, which is the same stack with a layer of HfO₂, less this stack's.", "check_against_measurements": "This method missed its check: for six elements, differences between mean shifts were 0.32 V off, where 0.25 was allowed and predicting no change gives 0.44. That supports a large change's direction, and not its size. The other quantities are unchecked. No measured shift was compared for Li.", "limits": "There is no silicon channel, gate metal or fixed charge, and the layer was put at the interface by hand. The potentials have no explicit long-range electrostatics. PET-MAD's energies favour large dipoles more than r²SCAN's do, so it probably exaggerates differences between layers. The slab's free faces can set its gap. The melt's height is fixed by an assumed volume for each oxide, which the added thickness mostly repeats.", "note": "This is one small glass. Its step scatters from glass to glass by 0.6 to 1.2 V, depending on the layer, so only the mean of many is a prediction. A state's shares are as the DFT code divides it among the atoms, and another division would give other shares.", "zero_of_the_shifts": "The blank only adds HfO₂ to HfO₂, which should shift nothing, yet its vacuum step lies 0.26 ± 0.05 V from that of the stack with no layer, for an unknown cause. So the zero of these shifts is unsure by about that much, and those from the blank were mostly more negative than the measured ones.", "threshold_shift_of_all_cells_V": {"mean": -0.678, "standard_error": 0.085, "cells": 128, "mean_from_the_stack_with_no_layer": -0.414}, "r2SCAN": {"vacuum_step_hafnia_less_silica_eV": 0.178, "slab_gap_eV": 3.997, "highest_filled_state_shares": {"Si": 0.0, "O": 0.95, "Hf": 0.05, "Mg": 0.0, "Li": 0.0}, "lowest_empty_state_shares": {"Si": 0.21, "O": 0.66, "Hf": 0.02, "Mg": 0.08, "Li": 0.04}, "threshold_shift_V": -1.57, "largest_force_left_eV_per_angstrom": 0.067, "dopants": {"Li": {"effective_coordination_number": 3.15, "oxygen_bond_angstrom": 1.968, "share_of_its_oxygens_on_Si": 0.69, "share_of_its_oxygens_on_Hf": 0.38}, "Mg": {"effective_coordination_number": 3.98, "oxygen_bond_angstrom": 2.009, "share_of_its_oxygens_on_Si": 0.23, "share_of_its_oxygens_on_Hf": 0.85}}, "Si_O_Si_bridges": 44, "oxygens_on_one_Si": 8, "O_O_bonds": 0}, "structure_from_the_learned_potentials": {"cell_angstrom": [10.5, 10.5, 27.0], "elements": "Si O O O O O O O O O Si Si O Si O O O O O Si O O Si Si Si O O Si O O O O O Si Si Si Si O O O Si O Si O O Si O Si O O O O O O O Si Si O O Si O Si Si O O Si O O O O O Si Hf Hf O Hf Hf O O O Hf O Hf O O O O O O O O O O O Hf Hf O O O O O O O O O O O Hf O O O Hf O Hf Hf O Hf O O Hf O Hf Hf O O Hf O O Hf O O Hf Hf O Hf O O O Hf O Hf O O Hf Mg Li Mg O Mg O O Li Li O O Mg Li O", "tags": "01001000000011111010000110011010001111010101011010101011001001100001111011121212221222222221112211222112122112121211121212221112211121211112122111111111111111", "positions_angstrom": [[1.001, 0.464, 6.021], [0.641, 9.232, 9.978], [0.733, 9.462, 5.394], [10.414, 1.648, 5.679], [2.805, 8.481, 11.322], [9.079, 9.995, 8.358], [3.467, 5.588, 7.233], [7.79, 6.24, 5.032], [2.524, 7.428, 5.408], [0.857, 7.606, 7.345], [3.625, 1.691, 6.484], [9.263, 5.832, 5.615], [5.734, 2.097, 15.689], [4.126, 9.374, 11.256], [5.348, 2.295, 12.912], [7.628, 3.107, 13.936], [7.024, 6.524, 11.592], [1.061, 4.887, 7.582], [7.228, 0.647, 14.322], [0.24, 6.236, 7.975], [2.949, 3.075, 6.971], [9.174, 3.035, 7.712], [0.988, 7.881, 5.743], [9.493, 5.065, 10.368], [3.0, 4.382, 11.096], [4.939, 6.402, 5.084], [7.831, 2.153, 5.654], [9.367, 2.094, 10.606], [10.415, 6.137, 9.556], [4.55, 7.909, 7.165], [4.953, 1.742, 10.146], [6.599, 3.22, 7.712], [0.977, 0.293, 7.626], [2.572, 4.368, 7.845], [6.406, 2.081, 14.19], [0.077, 10.358, 8.934], [0.516, 6.055, 12.58], [7.455, 8.956, 10.202], [10.41, 6.859, 5.023], [5.381, 8.524, 11.795], [3.802, 6.824, 6.2], [7.942, 2.238, 9.838], [9.294, 2.764, 6.089], [8.061, 4.792, 9.544], [5.089, 1.95, 5.816], [6.481, 7.786, 10.834], [2.8, 4.265, 9.463], [7.906, 3.385, 8.689], [10.103, 3.563, 10.504], [3.947, 0.714, 7.718], [3.968, 0.279, 12.085], [9.305, 6.053, 7.239], [10.482, 1.194, 9.85], [6.349, 5.993, 7.194], [1.726, 5.122, 11.862], [4.382, 1.804, 11.697], [7.565, 9.588, 8.688], [6.233, 4.165, 5.258], [0.602, 7.656, 12.263], [6.339, 5.727, 5.588], [6.504, 0.295, 8.463], [4.974, 0.56, 8.976], [1.256, 8.975, 11.511], [2.498, 0.951, 5.573], [7.126, 8.416, 7.669], [6.422, 2.822, 6.125], [9.533, 4.225, 5.363], [9.552, 5.617, 11.891], [5.713, 7.118, 9.493], [4.418, 4.996, 11.507], [4.432, 9.734, 9.708], [5.906, 7.376, 7.9], [1.835, 2.777, 17.788], [8.794, 2.976, 17.836], [10.145, 0.034, 14.634], [8.759, 7.104, 21.549], [5.25, 8.452, 17.876], [1.755, 8.358, 19.964], [3.435, 9.46, 18.374], [1.758, 0.384, 20.159], [3.508, 9.77, 20.448], [5.258, 8.358, 19.966], [7.162, 5.549, 16.254], [0.011, 5.954, 21.972], [3.508, 3.147, 21.919], [8.758, 5.632, 20.162], [0.008, 8.394, 21.921], [5.256, 3.108, 19.963], [7.004, 3.146, 21.918], [7.007, 8.397, 21.924], [3.509, 0.707, 21.972], [10.452, 6.997, 18.086], [3.394, 4.304, 18.251], [7.035, 9.552, 18.336], [3.508, 4.519, 20.448], [0.008, 9.769, 20.45], [0.42, 5.591, 14.105], [10.484, 9.477, 18.317], [0.008, 3.146, 21.917], [7.007, 0.707, 21.977], [1.758, 3.109, 19.963], [3.446, 4.981, 14.461], [10.482, 4.31, 18.271], [3.509, 5.956, 21.975], [6.572, 5.865, 14.43], [8.757, 8.358, 19.966], [5.26, 0.383, 20.158], [0.016, 0.252, 16.715], [3.695, 1.846, 17.792], [5.257, 5.633, 20.159], [3.836, 7.111, 17.424], [7.007, 9.769, 20.452], [8.656, 9.552, 16.423], [1.759, 7.104, 21.546], [5.335, 3.052, 17.77], [7.116, 4.292, 18.285], [7.015, 0.375, 16.494], [8.757, 0.382, 20.163], [1.264, 10.308, 12.385], [5.258, 1.854, 21.546], [5.295, 4.664, 16.524], [8.758, 1.855, 21.548], [5.257, 7.104, 21.548], [7.006, 5.958, 21.972], [1.746, 1.349, 16.153], [9.246, 1.786, 14.056], [5.224, 9.868, 16.415], [0.008, 0.707, 21.973], [1.759, 1.856, 21.546], [1.704, 6.649, 16.344], [0.054, 1.759, 18.11], [1.782, 8.105, 17.784], [7.006, 4.52, 20.448], [1.661, 9.409, 16.31], [0.009, 4.52, 20.447], [6.975, 1.768, 17.949], [6.82, 7.119, 17.532], [8.816, 4.317, 16.272], [8.698, 8.114, 17.824], [1.761, 5.634, 20.156], [10.484, 5.602, 16.59], [3.504, 8.398, 21.918], [8.757, 3.108, 19.964], [3.347, 5.386, 16.43], [1.442, 0.57, 14.204], [1.112, 1.66, 11.886], [3.34, 0.185, 16.808], [8.917, 6.884, 16.077], [1.689, 4.034, 14.232], [0.676, 2.412, 13.727], [9.175, 1.533, 12.061], [9.325, 8.758, 14.835], [5.988, 5.366, 10.458], [1.622, 4.101, 16.25], [8.894, 1.651, 16.203], [5.004, 5.378, 13.385], [7.87, 5.79, 13.06], [3.028, 2.773, 11.651]]}, "structure_after_r2SCAN": {"cell_angstrom": [10.5, 10.5, 27.0], "elements": "Si O O O O O O O O O Si Si O Si O O O O O Si O O Si Si Si O O Si O O O O O Si Si Si Si O O O Si O Si O O Si O Si O O O O O O O Si Si O O Si O Si Si O O Si O O O O O Si Hf Hf O Hf Hf O O O Hf O Hf O O O O O O O O O O O Hf Hf O O O O O O O O O O O Hf O O O Hf O Hf Hf O Hf O O Hf O Hf Hf O O Hf O O Hf O O Hf Hf O Hf O O O Hf O Hf O O Hf Mg Li Mg O Mg O O Li Li O O Mg Li O", "tags": "01001000000011111010000110011010001111010101011010101011001001100001111011121212221222222221112211222112122112121211121212221112211121211112122111111111111111", "positions_angstrom": [[1.001, 0.464, 6.021], [0.683, 9.243, 9.904], [0.733, 9.462, 5.394], [10.414, 1.648, 5.679], [2.844, 8.526, 11.315], [9.079, 9.995, 8.358], [3.467, 5.588, 7.233], [7.79, 6.24, 5.032], [2.524, 7.428, 5.408], [0.857, 7.606, 7.345], [3.625, 1.691, 6.484], [9.263, 5.832, 5.615], [5.857, 2.486, 15.428], [4.168, 9.419, 11.269], [5.424, 2.467, 12.701], [7.72, 3.411, 13.546], [6.984, 6.47, 11.553], [1.061, 4.887, 7.582], [7.318, 0.953, 14.112], [0.24, 6.236, 7.975], [2.949, 3.075, 6.971], [9.174, 3.035, 7.712], [0.988, 7.881, 5.743], [9.481, 5.071, 10.348], [3.008, 4.454, 11.046], [4.939, 6.402, 5.084], [7.831, 2.153, 5.654], [9.363, 2.083, 10.561], [10.41, 6.145, 9.545], [4.55, 7.909, 7.165], [4.928, 1.8, 10.048], [6.599, 3.22, 7.712], [0.977, 0.293, 7.626], [2.572, 4.368, 7.845], [6.52, 2.382, 13.941], [0.076, 10.372, 8.915], [0.508, 6.151, 12.481], [7.457, 8.94, 10.197], [10.41, 6.859, 5.023], [5.391, 8.512, 11.808], [3.802, 6.824, 6.2], [7.928, 2.23, 9.812], [9.294, 2.764, 6.089], [8.053, 4.8, 9.521], [5.089, 1.95, 5.816], [6.482, 7.771, 10.828], [2.783, 4.251, 9.435], [7.906, 3.385, 8.689], [10.073, 3.568, 10.491], [3.947, 0.714, 7.718], [4.044, 0.356, 12.051], [9.305, 6.053, 7.239], [10.496, 1.236, 9.774], [6.349, 5.993, 7.194], [1.715, 5.201, 11.767], [4.411, 1.887, 11.607], [7.565, 9.588, 8.688], [6.233, 4.165, 5.258], [0.584, 7.74, 12.143], [6.339, 5.727, 5.588], [6.504, 0.295, 8.463], [4.979, 0.569, 8.959], [1.295, 9.04, 11.436], [2.498, 0.951, 5.573], [7.126, 8.416, 7.669], [6.422, 2.822, 6.125], [9.533, 4.225, 5.363], [9.542, 5.659, 11.847], [5.697, 7.134, 9.481], [4.411, 5.12, 11.365], [4.474, 9.748, 9.717], [5.906, 7.376, 7.9], [1.906, 3.103, 17.534], [8.866, 3.324, 17.558], [10.181, 0.303, 14.404], [8.819, 7.449, 21.25], [5.3, 8.798, 17.589], [1.815, 8.704, 19.666], [3.486, 9.81, 18.069], [1.819, 0.729, 19.861], [3.568, 10.116, 20.15], [5.318, 8.704, 19.668], [7.223, 5.876, 16.054], [0.071, 6.3, 21.674], [3.568, 3.493, 21.621], [8.818, 5.977, 19.864], [0.068, 8.739, 21.623], [5.316, 3.453, 19.665], [7.064, 3.492, 21.62], [7.068, 8.742, 21.626], [3.569, 1.053, 21.674], [10.528, 7.341, 17.782], [3.437, 4.639, 17.979], [7.077, 9.909, 18.045], [3.568, 4.864, 20.15], [0.068, 10.114, 20.152], [0.445, 5.725, 14.005], [10.574, 9.8, 18.024], [0.069, 3.491, 21.619], [7.067, 1.052, 21.679], [1.819, 3.454, 19.665], [3.497, 5.304, 14.201], [10.537, 4.647, 17.976], [3.569, 6.302, 21.677], [6.596, 6.13, 14.249], [8.817, 8.704, 19.668], [5.32, 0.728, 19.86], [0.069, 0.582, 16.478], [3.773, 2.189, 17.49], [5.317, 5.978, 19.861], [3.885, 7.464, 17.131], [7.068, 10.115, 20.154], [8.708, 9.888, 16.179], [1.82, 7.449, 21.248], [5.398, 3.393, 17.502], [7.197, 4.648, 17.988], [7.077, 0.706, 16.267], [8.817, 0.728, 19.865], [1.327, 10.412, 12.232], [5.319, 2.2, 21.248], [5.337, 5.016, 16.307], [8.818, 2.2, 21.25], [5.318, 7.45, 21.25], [7.066, 6.303, 21.674], [1.801, 1.678, 15.893], [9.358, 2.059, 13.863], [5.29, 10.216, 16.121], [0.069, 1.052, 21.675], [1.819, 2.201, 21.248], [1.767, 6.981, 16.044], [0.116, 2.092, 17.85], [1.852, 8.443, 17.468], [7.067, 4.865, 20.15], [1.734, 9.745, 15.962], [0.069, 4.865, 20.149], [7.045, 2.122, 17.694], [6.871, 7.477, 17.284], [8.872, 4.625, 15.964], [8.764, 8.432, 17.548], [1.821, 5.979, 19.858], [10.547, 5.927, 16.292], [3.564, 8.743, 21.62], [8.817, 3.454, 19.666], [3.405, 5.717, 16.168], [1.523, 0.668, 14.052], [1.229, 1.785, 11.717], [3.421, 0.532, 16.519], [8.956, 7.205, 15.824], [1.8, 4.205, 14.042], [0.767, 2.61, 13.454], [9.161, 1.446, 11.969], [9.214, 9.146, 14.538], [6.001, 5.348, 10.36], [1.707, 4.409, 16.005], [8.967, 1.974, 15.949], [5.049, 5.786, 13.148], [7.85, 5.493, 13.0], [3.054, 2.848, 11.595]]}, "run_times": ["melt and quench of 2 cells with the learned potential PET-MAD, 64 runs (158 atoms): 2,810 to 4,881 s each on 4 vCPUs (AMD EPYC, Intel Xeon).", "r²SCAN relaxation, 128 runs (158 atoms): 86 to 916 s each on 16 vCPUs (AMD EPYC, Intel Xeon).", "HSE06 single point, 4 runs (158 atoms): 367 to 1,049 s each on 16 vCPUs (AMD EPYC, Intel Xeon)."]}